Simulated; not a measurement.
{"formula": "Nb2PdCu", "space_group": "P4/mmm", "property": "optical response and colour of a metal", "method": {"name": "r²SCAN", "program": "dft", "known_error": "In our tests on 21 metals, its reflectance near 633 nm missed the measured one by 4 percentage points in the median, but by 19 to 28 in copper, TiN and AuAl₂, and in an earlier test by 38 in VN."}, "notes": ["The spectrum is that of independent particles, without local fields or spin–orbit coupling. The free electrons' damping isn't calculated, but taken as 0.1 eV. The transitions between bands are smeared by 0.1 eV, and their lifetimes, which would smooth peaks and dips, are left out.", "A reflectance is a flat surface's at normal incidence, and the colour is that of its mirror reflection in daylight. They and ε are means over polarisations. The film is free-standing and has that mean ε, and the sunlight is AM1.5G. The sphere is far smaller than the wavelength, and a value for a range is a mean over photon energy. The dip is the lowest clear local minimum from 390 to 750 nm, and its place is only rough.", "r²SCAN puts the filled d bands of Cu too high, so any transitions from them begin too low, in a true metal by some tenths of an eV.", "The lowest plasmon is taken as the first energy at which ε₁ rises through zero with an ε₂ under 2, or under 5 if that zero is sharp. The strongest peak of energy loss can lie far higher. Over 8 eV ε₁ often grazes zero, so the plasmon can be many eV wide, and another zero could have counted. Its energy hasn't been tested against measurement."], "values": {"unscreened_plasma_energy_of_free_electrons_eV": 6.48, "least_unscreened_plasma_energy_over_polarisations_eV": 5.59, "polarisation_of_plasmon_and_onset": "across c", "lowest_plasmon_eV": 14.1, "interband_onset_eV": null, "reflectance_percent": {"450 nm": 49, "550 nm": 60, "633 nm": 69, "650 nm": 70}, "permittivity_at_633_nm": {"ε1": -14, "ε2": 18}, "dip_in_reflectance": {"wavelength_nm": 400, "reflectance_percent": 47}, "interband_ε2": {"0.5 eV": 89, "0.75 eV": 46, "1 eV": 33, "1.25 eV": 34, "1.5 eV": 33, "2 eV": 17, "3 eV": 13, "5 eV": 10}, "plasmonic_quality_−ε1/ε2_at_633_nm": 0.77, "colour_CIELAB": {"L*": 82, "a*": 3, "b*": 11, "C*": 12}, "sunlight_absorbed_by_an_opaque_piece_percent": 32, "daylight_through_a_10_nm_film_percent": 27, "width_of_hyperbolic_range_eV": 0.0, "absorption_of_a_small_sphere_in_water_um2_per_um3": {"400 to 700 nm": 16, "700 to 1350 nm": 3.7}, "mean_interband_ε2_from_800_to_2500_nm": 41}, "structure": {"cell": {"a": 3.892, "c": 4.084}, "sites": [["Nb", "2e", 0, 0.5, 0.5], ["Pd", "1a", 0, 0, 0], ["Cu", "1c", 0.5, 0.5, 0]], "relaxed_in": "r²SCAN", "starting_structure": "a calculated one from the Alexandria database"}, "ground_state": {"method": "r²SCAN", "program": "dft", "energy_above_hull_meV_per_atom": 69, "magnetic_order": "none"}, "notes_on_the_results": {"notes": ["The free electrons' plasma energy is 6.48 eV (6.9 across c and 5.6 along c). The plasmon is given for light polarised across c, where the crystal conducts best. With the transitions between bands, the lowest plasmon lies at 14.10 eV, where that polarisation's ε₁ rises through zero and ε₂, with the free electrons' part, is 1.3.", "Up to 8 eV, the mean ε₂ of the transitions between bands has a local peak of 16 at 3.8 eV. For light polarised across c, the ε₂ of the transitions between bands is already over 1 at 0.3 eV, the lowest energy that is looked at, so no onset is given. A clear window, in which it stays under 1 just above the plasmon, is looked for only where the plasmon lies under 5 eV.", "At 633 nm, by axis, ε is −18 + 21i across c and −6.9 + 13i along c. Depending on the polarisation, it reflects 73% across c and 60% along c, a contrast of 13 points.", "The absorption of a small sphere of it in water has no strong, clear peak between 0.5 and 5 eV, but rises to 51 μm² per μm³ by 5 eV. The sphere's plasmon needs ε₁ near −3.5 and a small ε₂.", "From 2.35 eV to 4.04 eV, ε₁ is negative for one polarisation and positive for another. But to count as hyperbolic it has to be larger in size than ε₂ in both, and no such range is 0.05 eV wide. Within that stretch it comes nearest at 2.69 eV, where ε is −4.5 + 14i across c and 3.2 + 10i along c."]}, "run_times": {"this_property": ["r²SCAN single point with independent-particle optics (4 atoms, 896 k-points, 448-point k-mesh for the optics, 68 bands, k·p interpolation between the k-points): 31 s on 4 vCPUs (AMD EPYC)."]}}